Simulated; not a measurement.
{"formula": "SrMn2Cl6", "space_group": "P-31m", "property": "magnetocrystalline anisotropy and orbital moments", "method": {"name": "r²SCAN with spin–orbit coupling, in the projected form, by second variation", "program": "dft", "known_error": "On insulators with first-row d³ or high-spin d⁵ ions in our tests, it missed the measured anisotropy by up to 0.35 meV per magnetic atom. On eight of those in the DFT code, second variation missed by up to 0.13 meV, which was half of that crystal's measured value, and gave the wrong sign for one with a tiny anisotropy. r²SCAN has no unique form for spins that can tilt. On 60 random magnets with small cells, in the DFT code but with older PAW data and coarser k-meshes, the spin–orbit part in its multicollinear form, which we trust less, differed from the projected form's by a median of 21%, and had the other sign for 6. In the projected form, second variation came within 10% of self-consistent runs for 56 of the 58 of those that had both."}, "notes": ["These values belong to the calculated collinear order, which may well not be the real one, and another order would have others.", "The anisotropy is for 0 K, and includes the dipolar energy. We haven't tested the orbital moments against measurements.", "The remaining notes are on the crystal's structure and ground state.", "In our tests on five chlorides and bromides, the gap in r²SCAN with a U was up to 1.5 eV too narrow.", "r²SCAN+U+rVV10 can choose the wrong magnetic order, or give one to a crystal that really has none."], "caution": "Some of these results are doubtful; see the notes after them.", "values": {"anisotropy_constant_MJ_per_m3": -0.16, "anisotropy_energy_meV_per_magnetic_atom": -0.11, "easy_plane_at_right_angles_to": "c", "direction_is_clear_of_the_known_error": false, "orbital_moments_μB": {"spins along c": {"Mn": 0.004}, "spins along [1 −1 0]": {"Mn": 0.004}}}, "structure": {"cell": {"a": 6.527, "c": 6.221}, "sites": [["Sr", "1a", 0, 0, 0], ["Mn", "2d", "1/3", "2/3", 0.5], ["Cl", "6k", 0.3618, 0, 0.2691]], "relaxed_in": "r²SCAN+U+rVV10 (U = 1.7 eV on Mn)", "starting_structure": "a guess, made by putting other elements into another crystal's structure, and relaxing or resizing it with learned potentials"}, "ground_state": {"method": "r²SCAN+U+rVV10", "program": "dft", "energy_above_hull_meV_per_atom": 18, "magnetic_order": "antiferromagnetic", "kind_of_order_is_decided_in_this_method": false}, "notes_on_the_results": {"notes": ["In the calculated order, spins are parallel out to 3.77 Å, and opposed in all of the Mn–Mn pairs at 6.22 Å and in none at 6.53 Å. The real crystal's pattern can be another.", "Spin–orbit coupling is added to the collinear state by second variation. In r²SCAN the spin moments within atomic spheres are Mn ±4.46, Cl ±0.06 μB. This calculation leaves out the U, so its moments and gap differ from the ground state's. Without spin–orbit coupling, and on a rough k-mesh, the gap is about 3.5 eV.", "The spins come out lying in the plane at right angles to c. Along c they cost 0.112 meV per magnetic atom more, so K = −0.156 MJ/m³. In our tests on insulators semilocal functionals have missed by as much as this K, so which direction is easiest is in some doubt.", "In meV per magnetic atom, the energy along [1 −1 0] less that along c is made of +0.006 from spin–orbit coupling in second variation and −0.118 from the dipolar fields between the atoms (without a sample's shape). Half the change in each element's spin–orbit energy is Sr −0.001, Mn +0.005, Cl +0.002. That splits what two elements cause together equally between them, and would add up to the first part if second order were exact.", "Orbital moments are means over a site's atoms, projected on orthogonalised (Löwdin) atomic orbitals, in second variation, and positive where parallel to the atom's spin.", "The dipolar part is summed over the spin density of the run without spin–orbit coupling. It leaves out each atom's field on itself, taking an atom to be all the points that lie nearest to it. With touching spheres as the atoms, it would be −0.117 meV per magnetic atom, in place of −0.118.", "In its projected form, r²SCAN sees the spin density only along the direction that is being tested, so a tilt of the spins away from that direction has no exchange field.", "The finest k-mesh has 256 points, with a smearing of 0.05 eV. The directions are compared by their free energies at that smearing. The PAW data and the cutoff, of 528 eV, are the defaults of the DFT code.", "The remaining notes are on the crystal's structure and ground state.", "The magnetic order is undecided, since the lowest states are too close to rank with confidence.", "The gap depends on the order: in r²SCAN+U+rVV10 and on the same k-points, another state, with a net moment of 10.0 μB per formula unit, has a gap that is 0.12 eV narrower."]}, "run_times": {"this_property": ["r²SCAN single point (18 atoms, 32 k-points, spin-polarised): 12 s on 4 vCPUs (Intel Xeon).", "NumPy and SciPy, dipolar sum over the spin density: 10 s on 4 vCPUs (Intel Xeon).", "r²SCAN single point with force-theorem magnetic anisotropy, continued from the converged state, 2 runs (18 atoms, 32 k-points, spin-polarised): 47 s and 2.0 min (256-point k-mesh for the non-self-consistent bands) on 4 vCPUs (Intel Xeon).", "Together these used 13 vCPU-minutes."]}}